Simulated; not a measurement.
{"series": "AlN with 16 Zn on cation sites and 8 X on cation sites, in a cell of 48 formula units, stress-free", "what_changes": "the element X", "about": "These values are gathered from the members' own records, and the series may have further members that aren't given here. A pair of members is compared in the methods that have both. The methods disagree on it if two put it in opposite orders, each by more than any stated margin, and it's otherwise too close to tell if one is within that margin. Signs are counted likewise. A percentage is null where the mean size is within the margin. Agreement between methods doesn't show that they're right.", "quantities": [{"quantity": "the rock salt phase's energy over the wurtzite phase's, in meV per formula unit", "methods_and_checks": ["DFT, from structures that the learned potential PET-MAD proposed. Each semilocal functional has its own relaxations, and any other method is a single point on those of r²SCAN+rVV10. Rock salt's cations are always quasi-random. The nearest checks against measurements follow, for r²SCAN+rVV10. The dopant's share past which rock salt is lower than wurtzite, against where it first appears in films: 33% off on 4 values (mark 25%). This missed our marks. It's 49% against 35 to 40% in AlScN, 37% against 58% in ZnMgO, and 19% against 30% in AlCrN."], "members": [{"member": "Ta", "r²SCAN+rVV10": 263.5, "r²SCAN": 312.1, "PBEsol": 212.4, "LDA": 207.4, "HSE06": 273.0}, {"member": "V", "r²SCAN+rVV10": 323.1, "r²SCAN": 368.8, "PBEsol": 268.6, "LDA": 259.4, "HSE06": 351.6}], "agreement": {"margin": 2.0, "all methods": {"on_each_member's_sign": {"agree": 2, "disagree": 0}, "on_each_pair's_order": {"agree": 1, "disagree": 0}}, "r²SCAN against r²SCAN+rVV10": {"on_each_member's_sign": {"agree": 2, "disagree": 0}, "on_each_pair's_order": {"agree": 1, "disagree": 0}, "mean_difference": 47.2, "mean_absolute_difference_as_percent_of_the_mean_size": 16.1, "mean_absolute_difference_in_changes_between_members_as_percent_of_their_mean_size": 4.9}, "PBEsol against r²SCAN+rVV10": {"on_each_member's_sign": {"agree": 2, "disagree": 0}, "on_each_pair's_order": {"agree": 1, "disagree": 0}, "mean_difference": -52.8, "mean_absolute_difference_as_percent_of_the_mean_size": 18.0, "mean_absolute_difference_in_changes_between_members_as_percent_of_their_mean_size": 5.7}, "LDA against r²SCAN+rVV10": {"on_each_member's_sign": {"agree": 2, "disagree": 0}, "on_each_pair's_order": {"agree": 1, "disagree": 0}, "mean_difference": -59.9, "mean_absolute_difference_as_percent_of_the_mean_size": 20.4, "mean_absolute_difference_in_changes_between_members_as_percent_of_their_mean_size": 12.8}, "HSE06 against r²SCAN+rVV10": {"on_each_member's_sign": {"agree": 2, "disagree": 0}, "on_each_pair's_order": {"agree": 1, "disagree": 0}, "mean_difference": 19.0, "mean_absolute_difference_as_percent_of_the_mean_size": 6.5, "mean_absolute_difference_in_changes_between_members_as_percent_of_their_mean_size": 31.9}}}, {"quantity": "the wurtzite phase's gap, in eV", "methods_and_checks": ["DFT, from structures that the learned potential PET-MAD proposed. Each semilocal functional has its own relaxations, and any other method is a single point on those of r²SCAN+rVV10. The gap counts a defect's level. The nearest checks against measurements follow. The HSE06 gap, against AlScN, AlBN, AlYN and ZnMgO films: 12% off on 13 values (mark 10%); the changes are 39% off; 7 of 8 go the right way. This missed our marks."], "members": [{"member": "Ta", "r²SCAN+rVV10": 1.43, "r²SCAN": 1.34, "PBEsol": 1.2, "LDA": 1.16, "HSE06": 2.24}, {"member": "V", "r²SCAN+rVV10": 0.22, "r²SCAN": 0.23, "PBEsol": 0.15, "LDA": 0.12, "HSE06": 0.96}], "agreement": {"margin": 0.03, "all methods": {"on_each_member's_sign": {"agree": 2, "disagree": 0}, "on_each_pair's_order": {"agree": 1, "disagree": 0}}, "r²SCAN against r²SCAN+rVV10": {"on_each_member's_sign": {"agree": 2, "disagree": 0}, "on_each_pair's_order": {"agree": 1, "disagree": 0}, "mean_difference": -0.04, "mean_absolute_difference_as_percent_of_the_mean_size": 6.1, "mean_absolute_difference_in_changes_between_members_as_percent_of_their_mean_size": 8.3}, "PBEsol against r²SCAN+rVV10": {"on_each_member's_sign": {"agree": 2, "disagree": 0}, "on_each_pair's_order": {"agree": 1, "disagree": 0}, "mean_difference": -0.15, "mean_absolute_difference_as_percent_of_the_mean_size": 18.2, "mean_absolute_difference_in_changes_between_members_as_percent_of_their_mean_size": 13.2}, "LDA against r²SCAN+rVV10": {"on_each_member's_sign": {"agree": 2, "disagree": 0}, "on_each_pair's_order": {"agree": 1, "disagree": 0}, "mean_difference": -0.185, "mean_absolute_difference_as_percent_of_the_mean_size": 22.4, "mean_absolute_difference_in_changes_between_members_as_percent_of_their_mean_size": 14.0}, "HSE06 against r²SCAN+rVV10": {"on_each_member's_sign": {"agree": 2, "disagree": 0}, "on_each_pair's_order": {"agree": 1, "disagree": 0}, "mean_difference": 0.775, "mean_absolute_difference_as_percent_of_the_mean_size": 93.9, "mean_absolute_difference_in_changes_between_members_as_percent_of_their_mean_size": 5.8}}}, {"quantity": "the barrier to uniform reversal by the layered hexagonal structure, in meV per formula unit", "methods_and_checks": ["DFT, from structures that the learned potential PET-MAD proposed. Each semilocal functional has its own relaxations, and any other method is a single point on those of r²SCAN+rVV10. A barrier is its top over the starting state, so it leaves out the larger climb from any lower structure on the way. Barriers have no measured values. The nearest checks against measurements follow, for r²SCAN+rVV10. The steepest slope of a uniform reversal's energy against its polarisation, in stress-free cells, against alloy films' coercive fields: 4.0 times as large on 9 values (mark 50%). This missed our marks. In clamped AlScN it's 6 times. Films switch by nuclei and moving walls. That slope's relative changes, against those of coercive fields: the changes are 39% off; 12 of 14 go the right way. This met our marks."], "members": [{"member": "Ta", "r²SCAN+rVV10": 125.8, "r²SCAN": 137.0, "PBEsol": 103.6, "LDA": 102.5, "HSE06": 122.1}, {"member": "V", "r²SCAN+rVV10": 178.5, "r²SCAN": 190.0, "PBEsol": 151.6, "LDA": 147.1, "HSE06": 191.3}], "agreement": {"margin": 2.0, "all methods": {"on_each_member's_sign": {"agree": 2, "disagree": 0}, "on_each_pair's_order": {"agree": 1, "disagree": 0}}, "r²SCAN against r²SCAN+rVV10": {"on_each_member's_sign": {"agree": 2, "disagree": 0}, "on_each_pair's_order": {"agree": 1, "disagree": 0}, "mean_difference": 11.4, "mean_absolute_difference_as_percent_of_the_mean_size": 7.5, "mean_absolute_difference_in_changes_between_members_as_percent_of_their_mean_size": 0.6}, "PBEsol against r²SCAN+rVV10": {"on_each_member's_sign": {"agree": 2, "disagree": 0}, "on_each_pair's_order": {"agree": 1, "disagree": 0}, "mean_difference": -24.6, "mean_absolute_difference_as_percent_of_the_mean_size": 16.1, "mean_absolute_difference_in_changes_between_members_as_percent_of_their_mean_size": 8.9}, "LDA against r²SCAN+rVV10": {"on_each_member's_sign": {"agree": 2, "disagree": 0}, "on_each_pair's_order": {"agree": 1, "disagree": 0}, "mean_difference": -27.4, "mean_absolute_difference_as_percent_of_the_mean_size": 18.0, "mean_absolute_difference_in_changes_between_members_as_percent_of_their_mean_size": 15.4}, "HSE06 against r²SCAN+rVV10": {"on_each_member's_sign": {"agree": 2, "disagree": 0}, "on_each_pair's_order": {"agree": 1, "disagree": 0}, "mean_difference": 4.55, "mean_absolute_difference_as_percent_of_the_mean_size": 5.4, "mean_absolute_difference_in_changes_between_members_as_percent_of_their_mean_size": 31.3}}}, {"quantity": "the barrier on the lowest free path found, in meV per formula unit", "methods_and_checks": ["DFT, from structures that the learned potential PET-MAD proposed. Each semilocal functional has its own relaxations, and any other method is a single point on those of r²SCAN+rVV10. A barrier is its top over the starting state, so it leaves out the larger climb from any lower structure on the way. On a free path the rows of atoms needn't reverse in step, so its barrier depends on the cell's size. The main method is r²SCAN+rVV10. The other methods have only the saddle that is highest in the main one. Barriers have no measured values. The nearest checks against measurements follow, for r²SCAN+rVV10. The steepest slope of a uniform reversal's energy against its polarisation, in stress-free cells, against alloy films' coercive fields: 4.0 times as large on 9 values (mark 50%). This missed our marks. In clamped AlScN it's 6 times. Films switch by nuclei and moving walls. That slope's relative changes, against those of coercive fields: the changes are 39% off; 12 of 14 go the right way. This met our marks."], "members": [{"member": "Ta", "r²SCAN+rVV10": 44.5, "r²SCAN": 36.7, "PBEsol": 44.7, "LDA": 51.9, "HSE06": 31.8}, {"member": "V", "r²SCAN+rVV10": 49.1, "r²SCAN": 45.4, "PBEsol": 45.8, "LDA": 49.1, "HSE06": 41.9}], "agreement": {"margin": 2.0, "all methods": {"on_each_member's_sign": {"agree": 2, "disagree": 0}, "on_each_pair's_order": {"agree": 0, "disagree": 1}}, "r²SCAN against r²SCAN+rVV10": {"on_each_member's_sign": {"agree": 2, "disagree": 0}, "on_each_pair's_order": {"agree": 1, "disagree": 0}, "mean_difference": -5.75, "mean_absolute_difference_as_percent_of_the_mean_size": 12.3, "mean_absolute_difference_in_changes_between_members_as_percent_of_their_mean_size": 89.1}, "PBEsol against r²SCAN+rVV10": {"on_each_member's_sign": {"agree": 2, "disagree": 0}, "on_each_pair's_order": {"agree": 0, "disagree": 0, "too_close_to_tell": 1}, "mean_difference": -1.55, "mean_absolute_difference_as_percent_of_the_mean_size": 3.7, "mean_absolute_difference_in_changes_between_members_as_percent_of_their_mean_size": 76.1}, "LDA against r²SCAN+rVV10": {"on_each_member's_sign": {"agree": 2, "disagree": 0}, "on_each_pair's_order": {"agree": 0, "disagree": 1}, "mean_difference": 3.7, "mean_absolute_difference_as_percent_of_the_mean_size": 7.9, "mean_absolute_difference_in_changes_between_members_as_percent_of_their_mean_size": 160.9}, "HSE06 against r²SCAN+rVV10": {"on_each_member's_sign": {"agree": 2, "disagree": 0}, "on_each_pair's_order": {"agree": 1, "disagree": 0}, "mean_difference": -9.95, "mean_absolute_difference_as_percent_of_the_mean_size": 21.3, "mean_absolute_difference_in_changes_between_members_as_percent_of_their_mean_size": 119.6}}}, {"quantity": "the polarisation that reverses by the layered hexagonal structure, in μC/cm²", "methods_and_checks": ["DFT, from structures that the learned potential PET-MAD proposed. Each semilocal functional has its own relaxations, and any other method is a single point on those of r²SCAN+rVV10. The nearest checks against measurements follow, for r²SCAN+rVV10. The polarisation, against the remanent one of AlScN, AlBN, AlYN, AlGdN, GaScN and ZnMgO films: 7% off on 15 values (mark 10%); the changes are 37% off; 6 of 6 go the right way. This met our marks."], "members": [{"member": "Ta", "r²SCAN+rVV10": 118.3, "r²SCAN": 119.7, "PBEsol": 117.2, "LDA": 118.2}, {"member": "V", "r²SCAN+rVV10": 133.8, "r²SCAN": 133.6, "PBEsol": 133.1}], "agreement": {"margin": 0.3, "all methods": {"on_each_member's_sign": {"agree": 2, "disagree": 0}, "on_each_pair's_order": {"agree": 1, "disagree": 0}}, "r²SCAN against r²SCAN+rVV10": {"on_each_member's_sign": {"agree": 2, "disagree": 0}, "on_each_pair's_order": {"agree": 1, "disagree": 0}, "mean_difference": 0.6, "mean_absolute_difference_as_percent_of_the_mean_size": 0.6, "mean_absolute_difference_in_changes_between_members_as_percent_of_their_mean_size": 10.3}, "PBEsol against r²SCAN+rVV10": {"on_each_member's_sign": {"agree": 2, "disagree": 0}, "on_each_pair's_order": {"agree": 1, "disagree": 0}, "mean_difference": -0.9, "mean_absolute_difference_as_percent_of_the_mean_size": 0.7, "mean_absolute_difference_in_changes_between_members_as_percent_of_their_mean_size": 2.6}}}]}